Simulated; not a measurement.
{"formula": "NbPdSi", "space_group": "Pnma", "property": "surface energy and work function", "of": {"face": "(1 0 0)", "termination": "Nb, with Pd at 0.78 Å beneath it as cut"}, "method": {"name": "r²SCAN on a slab", "program": "dft", "known_error": "In our r²SCAN tests, work functions were 0.2 eV too low on average and up to 0.7 (37 faces of 16 crystals), and five elements' mean surface energies within 21% of measurement; compounds' are untested."}, "notes": ["The surface stress is rough: in our test on one face of a metal, it went from 0.8 to 1.9 N/m with the mesh and the thickness.", "The cut breaks 21.5 Nb–Pd (2.98 to 3.00 Å), 14.3 Nb–Nb (3.10 to 3.48 Å), 14.3 Nb–Si (2.69 Å), 7.2 Pd–Pd (2.84 Å) and 7.2 Pd–Si (2.50 Å) bonds per nm², for the two new faces together.", "The slab is bare and stoichiometric. A learned potential (PET-OMat) chose its cut and starting positions, from which r²SCAN relaxed it. A reconstruction may have been missed, and no other thickness was tried."], "values": {"surface_energy_J_per_m2": 2.52, "work_function_eV": 3.46, "tensile_surface_stress_averaged_over_directions_N_per_m": -1.2, "outer_atoms_move_out_from_slab_middle_A": {"Nb": -0.41}}, "structure": {"cell": {"a": 6.463, "b": 3.755, "c": 7.447}, "sites": [["Nb", "4c", 0.0275, 0.25, 0.1637], ["Pd", "4c", 0.1479, 0.25, 0.5624], ["Si", "4c", 0.2692, 0.25, 0.8697]], "relaxed_in": "r²SCAN", "starting_structure": "a calculated one from the Materials Project", "slab": {"atoms": 24, "thickness_A": 12.9, "surface_cell": {"a": 3.75, "b": 7.45, "gamma": 90.0}}}, "ground_state": {"method": "r²SCAN", "program": "dft", "energy_above_hull_meV_per_atom": 0, "magnetic_order": "none"}, "run_times": {"this_property": ["The learned potential PET-OMat, first guess at the structure, which DFT may not use (12 atoms): 8 s on 4 vCPUs (Intel Xeon).", "The learned potential PET-OMat, screening and relaxations of candidate slabs, 3 runs (at most 112 atoms): from 41 s (1 face) to 2.4 min (13 faces) on 16 vCPUs, summing to 4.3 min.", "r²SCAN relaxation in a fixed cell, 4 runs (cell with vacuum): from 26 s (24 atoms, 50 k-points, 5 steps) to 97 s (60 atoms, 20 k-points, 6 steps) on 16 vCPUs (AMD EPYC), summing to 3.5 min.", "r²SCAN single point, 7 runs: from 17 s (12 atoms, 1,215 k-points) to 94 s (60 atoms, 48 k-points, cell with vacuum) on 16 vCPUs, summing to 4.4 min.", "Together these used 3.3 vCPU-hours.", "These runs were for 4 cuts of its faces together."]}}